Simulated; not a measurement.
{"formula": "Al3TiN4", "space_group": "Pm-3m", "property": "orbital make-up of the electronic states", "method": {"name": "r²SCAN, with Löwdin's projections of the states", "program": "our DFT code", "known_error": "In our tests on 61 crystals, our DFT code and VASP agreed within 0.05 eV on a centre and 1 point on a share nine times in ten, but another choice of orbitals often changes a share by 10 to 60% of itself, and typically moves a centre by 0.1 eV, or by 0.3 for an early metal's d and 0.7 for a metal's p."}, "notes": ["Our DFT code projects the states on free atoms' orbitals, made orthogonal by Löwdin's method, and our own script averages over energy, so counts and shares are approximate.", "A shell's centre is the mean energy of the middle 80% of its filled states, over all its element's atoms, and its marks are the means around their 10% and 90% points. Its count includes its share of the bonds, so a formally empty shell has one too.", "What a shell has below the lowest energy that is counted, as in the 2s bands of N, O and F, is left out, so its count can be short.", "Energies are from the Fermi level, and states are counted down to −12 eV. A shell may have gaps between its marks, so its centre is a mean and needn't be a level. Weight in a distant band can pull a mark far out, and the centre too.", "Densities of states are of both spins, and are converged to about 5%, except beside narrow peaks and in dips. Those at the Fermi level are averaged over about 0.1 eV, so beside a steep edge they take in its tail.", "The rest of the states lies in shells that aren't named, such as most elements' outer s, or in no orbital, as between the atoms. Most metals' empty p shells aren't projected on, so their neighbours' counts and shares take in part of that weight."], "caution": "The crystal's structure or ground state is in some doubt; see the notes after the results.", "structure": {"cell": {"a": 4.109}, "sites": [["Al", "3c", 0, 0.5, 0.5], ["Ti", "1a", 0, 0, 0], ["N", "1b", 0.5, 0.5, 0.5], ["N", "3d", 0.5, 0, 0]], "relaxed_in": "r²SCAN", "starting_structure": "an ordered model of a disordered alloy, made by putting other elements into a structure from the Materials Project or the Crystallography Open Database and relaxing it with the learned potential PET-OMat"}, "values": {"filled_shells": {"Al 3p": {"electrons_per_atom": 0.8, "centre_eV": -7.48, "lower_mark_eV": -9.7, "upper_mark_eV": -5.1}, "Ti 3d": {"electrons_per_atom": 2.5, "centre_eV": -4.37, "lower_mark_eV": -8.9, "upper_mark_eV": -0.2}, "N 2p": {"electrons_per_atom": 4.5, "centre_eV": -6.18, "lower_mark_eV": -9.5, "upper_mark_eV": -4.1}}, "states_at_the_fermi_level_per_eV_per_atom": 0.17, "mean_states_per_eV_per_atom_in_ranges_from_the_fermi_level": {"−1.5 to 0 eV": 0.083, "−0.3 to 0 eV": 0.15, "0 to 0.3 eV": 0.19, "0 to 1.5 eV": 0.35}, "shares_at_the_fermi_level_percent": {"Ti 3d": 83, "N 2p": 9, "the rest": 7}, "states_at_the_fermi_level_per_eV_per_atom_of_its_element": {"Al 3p": 0.002, "Ti 3d": 1.1, "N 2p": 0.031}}, "ground_state": {"method": "r²SCAN", "program": "our DFT code", "energy_above_hull_meV_per_atom": 293, "magnetic_order": "ferromagnetic", "kind_of_order_is_decided_in_this_method": false}, "notes_on_the_results": {"notes": ["Within 1.5 eV of the Fermi level the density of states, per eV and atom and averaged over about 0.1 eV, is highest (0.62) at +1.25 eV. Unaveraged, it is under 0.002, as in a gap or a very light band, from about −2.84 to −1.24 eV.", "The remaining notes are on the crystal's structure and ground state.", "The magnetic order is undecided, since the lowest states are too close to rank with confidence. DFT often gives a metal weak moments that the real one lacks, so this one's may not be real."]}, "run_times": {"this_property": ["Our DFT code, r²SCAN single point with density of states (8 atoms, 9×9×9 k-mesh, 16×16×16 k-mesh for the density of states, spin-polarised): 12 s on 4 vCPUs (AMD EPYC).", "Our DFT code, r²SCAN single point with density of states (8 atoms, 13×13×13 k-mesh, 16×16×16 k-mesh for the density of states, spin-polarised): 13 s on 16 vCPUs (AMD EPYC).", "Together these used 4.3 vCPU-minutes."]}}